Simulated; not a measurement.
{"formula": "Nb3Al2N", "space_group": "P4_132", "property": "surface energy and work function", "of": {"face": "(1 0 0)", "termination": "Nb, with Al at 0.19 Å beneath it as cut"}, "method": {"name": "r²SCAN on a slab", "program": "dft", "known_error": "In our r²SCAN tests, work functions were 0.2 eV too low on average and up to 0.7 (37 faces of 16 crystals), and five elements' mean surface energies within 21% of measurement; compounds' are untested."}, "notes": ["The surface stress is rough: in our test on one face of a metal, it went from 0.8 to 1.9 N/m with the mesh and the thickness.", "The cut breaks 28.3 Nb–Al (2.88 to 3.00 Å), 16.2 Nb–Nb (2.93 to 2.97 Å), 8.1 Nb–N (2.20 Å) and 4.0 Al–Al (2.60 Å) bonds per nm², for the two new faces together.", "The slab is bare and stoichiometric. A learned potential (PET-OMat) chose its cut and starting positions, from which r²SCAN relaxed it. A reconstruction may have been missed, and no other thickness was tried."], "structure": {"cell": {"a": 7.036}, "sites": [["Nb", "12d", 0.125, 0.2051, 0.4551], ["Al", "8c", 0.0716, 0.0716, 0.0716], ["N", "4a", 0.375, 0.375, 0.375]], "relaxed_in": "r²SCAN", "starting_structure": "a calculated one from the Materials Project", "slab": {"atoms": 48, "thickness_A": 14.1, "surface_cell": {"a": 7.04, "b": 7.04, "gamma": 90.0}}}, "values": {"surface_energy_J_per_m2": 2.49, "work_function_eV": 3.83, "tensile_surface_stress_averaged_over_directions_N_per_m": 1.7, "outer_atoms_move_out_from_slab_middle_A": {"Nb": -0.12}}, "ground_state": {"method": "r²SCAN", "program": "dft", "energy_above_hull_meV_per_atom": 0, "magnetic_order": "none"}, "run_times": {"this_property": ["The learned potential PET-OMat, first guess at the structure, which DFT may not use (24 atoms): 12 s on 4 vCPUs (AMD EPYC).", "The learned potential PET-OMat, screening and relaxations of candidate slabs, 5 runs: from 48 s (at most 112 atoms, 1 face) to 2.5 min (at most 200 atoms, 3 faces) on 16 vCPUs (AMD EPYC), summing to 7.0 min.", "r²SCAN relaxation in a fixed cell (72 atoms, 24 k-points, cell with vacuum, 5 steps): 6 s on one H100 GPU.", "r²SCAN relaxation in a fixed cell, 3 runs (cell with vacuum, 6 steps): from 31 s to 1.9 min (both of those: 72 atoms, 16 k-points) on 16 vCPUs (AMD EPYC), summing to 3.3 min.", "r²SCAN single point, 6 runs: from 2.1 min (72 atoms, 36 k-points, cell with vacuum) to 14 min (24 atoms, 672 k-points) on 4 vCPUs, summing to 37 min.", "r²SCAN single point (72 atoms, 36 k-points, cell with vacuum): 1.7 min on 16 vCPUs (AMD EPYC).", "Together these used 5.7 vCPU-hours and 6 s of an H100.", "These runs were for 4 cuts of its faces together."]}}